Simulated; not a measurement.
{"material": "P2₁3 CoSi(100) on Pm-3m NbRh₃(100)", "family": "joints between two conductors", "design": {"substrate": "NbRh3", "film": "CoSi", "fit": 1}, "method": "One abrupt interface between two stoichiometric slabs in vacuum, at 0 K, with the film strained to the substrate. Indices are on the axes of each space group's standard setting. Each crystal was relaxed beforehand in r²SCAN+rVV10 in VASP. The learned potential PET-MAD ranked its faces and endings, and with D3 chose the arrangement, and but for magnetic metals and some other magnets set the film's thinning and inner displacements and each slab's far face, which DFT holds as they are. r²SCAN+rVV10 in our DFT code (PAW, 480 eV, dipole correction) relaxed up to 6 Å on each side of the interface, and the same atoms of each slab alone, for up to three pairs of endings. The values are those of the pair with the highest work of separation less the cost of its two cuts, which is the potential's less what the bare slabs gain in DFT.", "check_against_measurements": {"summary": "The works were compared with published values for 30 pairs. The 6 pairs of solid elements, whose values rest on estimated surface energies, were 0.27 J/m² off (root mean square), but the 24 of a metal on a carbide, nitride or boride, mostly measured as liquid drops and then raised by 28% (the median by which the solid metals' calculated surface energies exceed their liquids' measured surface tensions), were 1.3 J/m² too high on average, and their differences hardly beat predicting none (1.15 against 1.26 J/m²). The work functions of 41 faces, nearly all of elements, were 0.31 eV off, and 0.11 eV too low on average. Works between other compounds, and the distance, are unchecked. About a fifth of the library was added after this comparison: most of its magnets, ordered alloys and semimetals, every crystal of over 24 atoms, and those with Pr, Nd or a noble gas.", "properties": {"work of separation": {"bar": "missed, with an error in a change of 1.18 J/m², against a bar of 0.45 and 1.44 for predicting no change", "least_change_taken_as_resolved": "1.45 J/m²"}, "contact potential": {"bar": "missed, with an error in a change of 0.41 eV, against a bar of 0.30 and 0.82 for predicting no change", "least_change_taken_as_resolved": "0.45 eV"}}}, "warnings": ["Nothing tests how far the two crystals would react in time, or whether this interface could be grown. Other faces, endings or oxygen contents can give very different values."], "substrate": {"formula": "NbRh3", "space_group": "Pm-3m", "lattice_lengths_A": [3.86, 3.86, 3.86], "face": "(100)", "cells_in_the_ending": 1, "outer_planes_before_relaxing": "NbRh, Rh₂ at 1.9 Å", "on_the_relaxed_bare_face": "each element's outermost atom lies at a depth of 0.0 Å for Rh and 0.2 Å for Nb", "bare_work_function_eV": 4.92}, "film": {"formula": "CoSi", "space_group": "P2_13", "lattice_lengths_A": [4.376, 4.376, 4.376], "face": "(100)", "cells_in_the_ending": 1, "outer_planes_before_relaxing": "CoSi, CoSi at 0.9 Å, CoSi at 2.2 Å", "on_the_relaxed_bare_face": "each element's outermost atom lies at a depth of 0.0 Å for Si and 0.0 Å for Co", "note": "The lattice lengths are the unstrained crystal's, and the bare levels the strained film's.", "bare_work_function_eV": 4.6}, "fit": "4 cells of CoSi(100) on 5 of NbRh₃(100), with [001] along [012], in 74.5 Å² and 156 atoms; the film is strained by −1.4% and −1.4% in the plane and +1.3% along its normal", "values": {"work_of_separation_J_per_m2": 4.33, "shortest_distance_across_A": 2.29, "contact_potential_eV": -0.33}, "standard_errors": {}, "definitions": {"work_of_separation_J_per_m2": "The energy to part the interface into two relaxed slabs, with the film still strained.", "shortest_distance_across_A": "The shortest distance between an atom of the substrate and one of the film.", "contact_potential_eV": "The film's work function less the substrate's, on the bare faces that join."}, "search": ["the learned potential PET-MAD, with D3's dispersion, relaxed 32 placings of 2 pairs of endings, and has a work of separation of 4.64 J/m² for this one", "NbRh₃ ends, before relaxing and in one cell of its face, in NbRh, Rh₂ at 1.9 Å", "CoSi ends, before relaxing and in one cell of its face, in CoSi, CoSi at 0.9 Å, CoSi at 2.2 Å", "CoSi is chiral, and the search may have laid it in either hand"], "other_endings": ["in the same DFT with NbRh₃ ending in Rh₂, NbRh at 1.9 Å, which ranks 0.17 J/m² behind: contact potential −0.08 eV and work of separation 4.16 J/m², with a bare work function of 4.67 eV for NbRh₃ and Si–Rh nearest across (its joined cell's furthest atom, of Rh, moved 0.29 Å)"], "bonding": "shortest distance across 2.29 Å (Si–Rh, the film's atom first); contacts within 1.17 times their covalent radii and 0.7 Å of both atoms' shortest: Si–Rh 10.7 per nm² at 2.29–2.91 Å, Co–Nb 10.7 per nm² at 2.30–3.39 Å, Co–Rh 9.4 per nm² at 2.32–2.86 Å, Si–Nb 10.7 per nm² at 2.53–2.99 Å", "structure": {"cell_A": [[3.86, 7.719, 0.0], [-7.719, 3.86, 0.0], [0.0, 0.0, 38.4]], "symbols": "Rh Rh Nb Rh Rh Rh Nb Rh Rh Rh Nb Rh Rh Rh Nb Rh Rh Rh Nb Rh Rh Rh Nb Rh Rh Rh Nb Rh Rh Rh Nb Rh Rh Rh Nb Rh Rh Rh Nb Rh Rh Rh Nb Rh Rh Rh Nb Rh Rh Rh Nb Rh Rh Rh Nb Rh Rh Rh Nb Rh Co Si Si Co Co Si Si Co Co Si Si Co Co Si Si Co Co Si Si Co Co Si Si Co Co Si Si Co Co Si Si Co Co Si Si Co Co Si Si Co Co Si Si Co Co Si Si Co Co Si Si Co Co Si Si Co Co Si Si Co Co Si Si Co Co Si Si Co Co Si Si Co Co Si Si Co Co Si Si Co Co Si Si Co Co Si Si Co Co Si Si Co Co Si Si Co", "substrate_atoms": 60, "positions_from_the_learned_potential_A": [[-3.86, 5.79, 7.57], [-1.93, 3.86, 7.57], [-3.86, 3.86, 9.32], [-1.93, 5.79, 9.36], [-3.86, 5.79, 11.3], [-1.93, 3.86, 11.3], [-3.85, 3.87, 13.14], [-1.93, 5.79, 13.23], [-3.87, 5.79, 15.19], [-2.0, 3.84, 15.17], [-3.91, 3.94, 17.19], [-1.89, 5.8, 17.04], [-3.86, 9.65, 7.57], [-1.93, 7.72, 7.57], [-3.86, 7.72, 9.32], [-1.93, 9.65, 9.36], [-3.86, 9.65, 11.3], [-1.93, 7.72, 11.3], [-3.87, 7.72, 13.16], [-1.92, 9.64, 13.22], [-3.9, 9.63, 15.16], [-1.99, 7.71, 15.13], [-3.85, 7.71, 17.15], [-1.88, 9.66, 16.9], [0.0, 1.93, 7.57], [-5.79, 3.86, 7.57], [-3.86, 11.58, 9.32], [-5.79, 5.79, 9.36], [0.0, 1.93, 11.3], [-5.79, 3.86, 11.3], [-3.87, 11.56, 13.17], [-5.78, 5.81, 13.22], [-0.05, 1.92, 15.09], [-5.73, 3.87, 15.09], [-7.54, 3.83, 16.88], [-5.87, 5.81, 16.94], [0.0, 5.79, 7.57], [-5.79, 7.72, 7.57], [0.0, 3.86, 9.32], [1.93, 5.79, 9.36], [0.0, 5.79, 11.3], [1.93, 3.86, 11.3], [-0.0, 3.86, 13.17], [1.93, 5.8, 13.22], [0.04, 5.8, 15.15], [-5.76, 7.75, 15.17], [-0.1, 3.83, 16.81], [1.93, 5.77, 17.33], [-3.86, 1.93, 7.57], [1.93, 7.72, 7.57], [0.0, 7.72, 9.32], [-1.93, 1.93, 9.36], [0.0, 9.65, 11.3], [1.93, 7.72, 11.3], [0.01, 7.73, 13.18], [-1.94, 1.92, 13.21], [-3.79, 1.94, 15.16], [1.94, 7.7, 15.21], [-0.1, 7.76, 16.92], [-1.79, 1.72, 17.37], [-6.97, 4.44, 30.76], [-0.83, 2.27, 30.83], [-5.96, 6.34, 30.17], [2.1, 8.08, 29.93], [0.02, 1.93, 28.64], [-2.33, 2.14, 28.66], [2.87, 7.69, 27.83], [-1.34, 4.0, 27.75], [-6.97, 4.41, 26.49], [-0.76, 2.26, 26.45], [-5.95, 6.36, 25.63], [2.12, 8.11, 25.58], [0.02, 1.93, 24.29], [-2.33, 2.14, 24.24], [2.86, 7.7, 23.43], [-1.33, 4.0, 23.36], [-6.98, 4.42, 22.11], [-0.74, 2.29, 21.99], [-5.96, 6.34, 21.23], [2.13, 8.15, 21.24], [0.07, 1.91, 19.81], [-2.33, 2.11, 19.75], [2.82, 7.67, 19.1], [-1.36, 3.96, 18.95], [-5.04, 8.3, 30.76], [1.1, 6.13, 30.83], [-4.03, 10.2, 30.17], [0.17, 4.22, 29.93], [1.95, 5.79, 28.64], [-0.4, 6.0, 28.66], [0.94, 3.83, 27.83], [0.59, 7.86, 27.75], [-5.04, 8.27, 26.49], [1.17, 6.12, 26.45], [-4.02, 10.22, 25.63], [0.19, 4.25, 25.58], [1.95, 5.79, 24.29], [-0.4, 6.0, 24.24], [0.92, 3.84, 23.42], [0.58, 7.87, 23.38], [-5.05, 8.27, 22.12], [1.13, 6.13, 22.05], [-4.02, 10.25, 21.23], [0.17, 4.27, 21.13], [1.95, 5.75, 20.01], [-0.36, 5.9, 19.37], [1.19, 3.83, 19.01], [0.63, 7.84, 19.14], [-3.11, 2.51, 30.76], [-4.69, 4.2, 30.83], [-2.1, 4.41, 30.17], [-1.76, 10.01, 29.93], [-3.84, 3.86, 28.64], [-6.19, 4.07, 28.66], [-0.99, 9.62, 27.83], [-5.2, 5.93, 27.75], [-3.11, 2.48, 26.49], [-4.61, 4.19, 26.45], [-2.09, 4.43, 25.63], [-1.74, 10.04, 25.58], [-3.84, 3.86, 24.29], [-6.19, 4.07, 24.24], [-1.0, 9.63, 23.42], [-5.21, 5.94, 23.38], [-3.13, 2.48, 22.11], [-4.64, 4.19, 22.04], [-2.07, 4.43, 21.21], [-1.77, 10.06, 21.15], [-3.84, 3.8, 19.94], [-6.16, 4.02, 19.53], [-0.92, 9.58, 19.0], [-5.08, 5.95, 19.18], [-1.18, 6.37, 30.76], [-2.76, 8.06, 30.83], [-0.17, 8.27, 30.17], [-3.69, 6.15, 29.93], [-1.91, 7.72, 28.64], [-4.26, 7.93, 28.66], [-2.92, 5.76, 27.83], [-3.27, 9.79, 27.75], [-1.18, 6.34, 26.49], [-2.68, 8.05, 26.45], [-0.16, 8.29, 25.63], [-3.67, 6.18, 25.58], [-1.91, 7.72, 24.29], [-4.26, 7.93, 24.24], [-2.93, 5.76, 23.44], [-3.27, 9.8, 23.37], [-1.2, 6.34, 22.14], [-2.66, 8.07, 22.02], [-0.18, 8.28, 21.24], [-3.64, 6.17, 21.25], [-1.88, 7.66, 19.87], [-4.21, 7.92, 19.89], [-2.89, 5.73, 19.1], [-3.4, 9.8, 18.97]], "relaxed_positions_A": [[-3.86, 5.79, 7.57], [-1.93, 3.86, 7.57], [-3.86, 3.86, 9.32], [-1.93, 5.79, 9.36], [-3.86, 5.79, 11.3], [-1.93, 3.86, 11.3], [-3.86, 3.86, 13.17], [-1.94, 5.78, 13.23], [-3.88, 5.78, 15.24], [-2.0, 3.84, 15.17], [-3.85, 3.87, 17.19], [-1.89, 5.79, 17.04], [-3.86, 9.65, 7.57], [-1.93, 7.72, 7.57], [-3.86, 7.72, 9.32], [-1.93, 9.65, 9.36], [-3.86, 9.65, 11.3], [-1.93, 7.72, 11.3], [-3.86, 7.71, 13.19], [-1.92, 9.65, 13.23], [-3.89, 9.63, 15.17], [-1.98, 7.7, 15.15], [-3.83, 7.74, 17.14], [-1.89, 9.67, 16.93], [0.0, 1.93, 7.57], [-5.79, 3.86, 7.57], [-3.86, 11.58, 9.32], [-5.79, 5.79, 9.36], [0.0, 1.93, 11.3], [-5.79, 3.86, 11.3], [-3.87, 11.57, 13.19], [-5.77, 5.8, 13.22], [-0.04, 1.92, 15.1], [-5.73, 3.88, 15.11], [-7.55, 3.85, 16.88], [-5.92, 5.82, 17.05], [0.0, 5.79, 7.57], [-5.79, 7.72, 7.57], [0.0, 3.86, 9.32], [1.93, 5.79, 9.36], [0.0, 5.79, 11.3], [1.93, 3.86, 11.3], [0.01, 3.86, 13.19], [1.93, 5.79, 13.22], [0.04, 5.81, 15.16], [-5.76, 7.74, 15.18], [-0.08, 3.86, 16.82], [1.99, 5.79, 17.32], [-3.86, 1.93, 7.57], [1.93, 7.72, 7.57], [0.0, 7.72, 9.32], [-1.93, 1.93, 9.36], [0.0, 9.65, 11.3], [1.93, 7.72, 11.3], [0.01, 7.72, 13.2], [-1.94, 1.92, 13.21], [-3.8, 1.94, 15.18], [1.93, 7.7, 15.21], [-0.12, 7.73, 16.97], [-1.84, 1.78, 17.3], [-6.98, 4.44, 30.81], [-0.83, 2.27, 30.88], [-5.97, 6.34, 30.22], [2.1, 8.08, 29.98], [0.02, 1.93, 28.69], [-2.33, 2.14, 28.71], [2.87, 7.69, 27.88], [-1.35, 4.0, 27.8], [-6.97, 4.41, 26.54], [-0.76, 2.26, 26.5], [-5.95, 6.36, 25.68], [2.11, 8.11, 25.63], [0.02, 1.93, 24.34], [-2.33, 2.14, 24.29], [2.86, 7.7, 23.47], [-1.33, 4.01, 23.41], [-6.99, 4.43, 22.12], [-0.74, 2.29, 22.01], [-5.95, 6.34, 21.25], [2.12, 8.14, 21.24], [0.08, 1.9, 19.77], [-2.32, 2.12, 19.73], [2.82, 7.67, 19.11], [-1.34, 3.98, 18.97], [-5.05, 8.3, 30.81], [1.1, 6.13, 30.88], [-4.04, 10.2, 30.22], [0.17, 4.22, 29.98], [1.95, 5.79, 28.69], [-0.4, 6.0, 28.71], [0.94, 3.83, 27.88], [0.58, 7.86, 27.8], [-5.04, 8.27, 26.54], [1.17, 6.12, 26.5], [-4.02, 10.22, 25.68], [0.18, 4.25, 25.63], [1.95, 5.79, 24.34], [-0.4, 6.0, 24.29], [0.93, 3.83, 23.46], [0.58, 7.88, 23.42], [-5.06, 8.26, 22.14], [1.13, 6.12, 22.08], [-4.01, 10.25, 21.26], [0.18, 4.25, 21.15], [1.96, 5.75, 20.02], [-0.38, 5.92, 19.52], [1.19, 3.83, 19.02], [0.64, 7.84, 19.14], [-3.12, 2.51, 30.81], [-4.69, 4.2, 30.88], [-2.11, 4.42, 30.22], [-1.76, 10.01, 29.98], [-3.84, 3.86, 28.69], [-6.19, 4.07, 28.71], [-0.99, 9.62, 27.88], [-5.21, 5.93, 27.8], [-3.11, 2.48, 26.54], [-4.62, 4.19, 26.5], [-2.09, 4.43, 25.68], [-1.74, 10.04, 25.63], [-3.84, 3.86, 24.34], [-6.19, 4.07, 24.29], [-1.0, 9.63, 23.46], [-5.21, 5.94, 23.42], [-3.12, 2.48, 22.13], [-4.64, 4.19, 22.07], [-2.07, 4.42, 21.24], [-1.77, 10.07, 21.15], [-3.82, 3.8, 19.94], [-6.16, 4.01, 19.52], [-0.92, 9.58, 19.02], [-5.04, 5.95, 19.2], [-1.19, 6.37, 30.81], [-2.76, 8.06, 30.88], [-0.18, 8.27, 30.22], [-3.69, 6.15, 29.98], [-1.91, 7.72, 28.69], [-4.26, 7.93, 28.71], [-2.92, 5.76, 27.88], [-3.28, 9.79, 27.8], [-1.18, 6.34, 26.54], [-2.69, 8.05, 26.5], [-0.16, 8.29, 25.68], [-3.67, 6.18, 25.63], [-1.91, 7.72, 24.34], [-4.26, 7.93, 24.29], [-2.93, 5.76, 23.48], [-3.27, 9.81, 23.41], [-1.19, 6.34, 22.14], [-2.67, 8.07, 22.06], [-0.17, 8.29, 21.26], [-3.63, 6.16, 21.26], [-1.88, 7.68, 19.9], [-4.21, 7.92, 19.91], [-2.87, 5.73, 19.12], [-3.4, 9.78, 18.98]], "largest_force_eV_per_A": 0.009}, "run_times": ["structure search with the learned potential PET-MAD and D3 (156 atoms): 201 s on 16 vCPUs (AMD EPYC).", "r²SCAN+rVV10 relaxation of a slab in our DFT code, 5 runs (60 to 156 atoms): 36 to 894 s each on 16 vCPUs (AMD EPYC, Intel Xeon).", "r²SCAN+rVV10 single point of a slab in our DFT code, 5 runs (60 to 156 atoms): 48 to 633 s each on 16 vCPUs (AMD EPYC, Intel Xeon)."]}